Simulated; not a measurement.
{"property": "XPS core-level shifts at a defect", "host": "β-Ga₂O₃", "formula": "Ga2O3", "space_group": "C2/m", "defect": "Al on a site of Ga next to Si on a site of Ga", "symbol": "Al_Ga–Si_Ga(+1)", "charge": 1, "series": ["Core-level shifts of Al in β-Ga₂O₃", "Core-level shifts of Si in β-Ga₂O₃", "Core-level shifts of the host's atoms around a guest on a site of Ga next to Si on a site of Ga in β-Ga₂O₃"], "method": "Every value is calculated by DFT, and not measured, in the plane-wave PAW program VASP 6.6.1. The cell has 170 sites, on a lattice from r²SCAN in our DFT code, with one mean-value k-point, a cutoff of 410 eV, a finer grid for the density than usual and the PAW files Al_GW, Ga_d_GW, O and Si_GW. The start is the lowest state of this charge in an earlier search of many sites, shapes and spins, in r²SCAN and HSE06. Its relaxation is in the meta-GGA r²SCAN, as a closed shell. That state's bonds, charges and core levels are used to choose at most three atoms, within 5.5 Å of the defect. On that structure, r²SCAN, the screened hybrid HSE06 and the GGA PBEsol give each one's binding energy as the difference of two total energies (ΔSCF), without and with a whole core hole. Its electron leaves the cell, the valence electrons relax, and the atoms and the other core electrons are held. The hole has no spin, and there is no spin–orbit coupling. Such an energy holds a constant of the PAW file, so only its shift is given, from a reference in the same supercell. Our own code aligns each cell with the perfect one by its far atoms' core levels, and takes out the potential of a charged defect's images, as Kumagai and Oba's point charges (Phys. Rev. B 89, 195205) in the crystal's calculated static permittivity. Bader charges are from critic2, with the smooth valence density summed in the whole density's basins, so they can differ from all-electron ones. The warm-ups start from neutral atoms' density, which in a charged cell draws a harmless warning from VASP's mixer (BRMIX).", "definitions": "A positive shift is to a higher binding energy. It's that between two peaks of one sample, with one Fermi level, in the limit of few defects. A defect that moves the Fermi level also moves all the peaks together, which isn't counted. A charged defect's own potential is counted, with no screening by free carriers or by a nearby defect of the other sign. The initial-state part is from the Kohn–Sham core level in the ground state, and the screening part is the rest, which is negative where the electrons screen the hole better than at the reference. The final state is the one that an SCF with a closed shell reached, and there are no satellites, widths or intensities. Few atoms lie beside a dilute defect, so a shift doesn't show that its peak could be seen. A small v is a vacancy.", "lab_check": "This method missed its lab check, whose mark was a mean miss of 25%. On 36 shifts of a host's atom with one or two known bonds changed, r²SCAN's mean miss was 0.63 eV, or 56% of the measured shifts' mean size (59% in HSE06 and 52% in PBEsol). Of the 34 that were measured at 0.3 eV or more, it gave 33 the right sign and 1 almost no shift, but it gave the smaller shift of Si–H in silicon the wrong sign. All are lines of O, C, Si, Ge or As, so no metal's line was checked, and none was measured at a lone defect in a bulk crystal. They are of the same bond at a surface, at an interface or in a film, where its strain, screening and charge differ. Our shift was too large in 13 of the 14 where our defect was charged (mostly O–H), and too small in 15 of the 22 where it was neutral. On 6 shifts between two forms of a guest, mostly in heavily doped or implanted samples, r²SCAN's mean miss was 2.55 eV (89%), with every sign right. Most of that miss is from two shifts in SiO₂ between forms of opposite charge, which it made about 2.5 times too large.", "known_error": "In our tests in r²SCAN, a cell about twice as large moved 35 shifts at 16 charged defects by a mean 0.02 eV (1.5% of their mean size) and at most 0.08, and 12 shifts at 6 neutral ones by a mean 0.04 eV (6%) and at most 0.15, at a deep defect in silicon. A cutoff of 600 eV with harder PAW files for the light elements moved 20 shifts by a mean 0.01 eV (0.7%). Like atoms' core levels in the perfect cells differ by up to 0.04 eV, and mostly by under 0.01, so a shift of under 0.1 eV means little. Searching 61 defects again, with three times the random moves, found a lower state at 7 of their 183 stable charges (4%).", "notes": ["In our tests on a few gas molecules, the frozen core of this PAW file for Al put two Al 2p shifts a mean 0.15 eV (12%) off all-electron ΔSCF's in PySCF.", "In our tests on a few gas molecules, the frozen core of this PAW file for Si made Si 2p shifts about 10% larger than all-electron ΔSCF's in PySCF with bonds to F or Cl, and about 20% with bonds to O."], "lines": [{"line": "Al 2p", "atom": "Al1", "which": "the defect's own Al", "neighbours_in_r²SCAN": "6 O at 1.87 to 2.00 Å", "Bader_charge_in_r²SCAN_e": 2.53, "against": "the line of Al_Ga(0) in the same crystal", "shift_eV": {"r²SCAN": 0.39, "HSE06": 0.39, "PBEsol": 0.38}, "agreement_between_methods": "The three methods agree on the sign. They span 0.01 eV, or 3% of their mean size.", "parts_in_r²SCAN_eV": {"initial_state": 0.37, "screening": 0.02}, "alignment_and_images_included_in_r²SCAN_eV": 0.29, "reference_sites_in_r²SCAN": [{"neighbours": "6 O at 1.88 to 2.00 Å", "Bader_charge_e": 2.53}]}, {"line": "Si 2p", "atom": "Si2", "which": "the defect's own Si", "neighbours_in_r²SCAN": "4 O at 1.65 to 1.66 Å", "Bader_charge_in_r²SCAN_e": 3.2, "against": "the line of Si_Ga(+1) in the same crystal", "shift_eV": {"r²SCAN": 0.0, "HSE06": 0.0, "PBEsol": 0.0}, "agreement_between_methods": "The three methods agree that it's within 0.1 eV of zero. They span 0.00 eV.", "parts_in_r²SCAN_eV": {"initial_state": -0.01, "screening": 0.01}, "alignment_and_images_included_in_r²SCAN_eV": -0.02, "reference_sites_in_r²SCAN": [{"neighbours": "4 O at 1.65 to 1.66 Å", "Bader_charge_e": 3.2}]}, {"line": "O 1s", "atom": "O6", "which": "the O whose bonds the defect changes most, or one of several such, which is on or near a site of its own, 1.7 Å from the nearest part of the defect", "neighbours_in_r²SCAN": "1 Si at 1.66 Å and 1 Al at 2.00 Å", "Bader_charge_in_r²SCAN_e": -1.58, "against": "the line of O on the same kind of site in the perfect crystal", "shift_eV": {"r²SCAN": 0.77, "HSE06": 0.75, "PBEsol": 0.68}, "shift_from_the_mean_line_of_all_its_sites_eV": {"r²SCAN": 0.87, "HSE06": 0.85, "PBEsol": 0.79}, "agreement_between_methods": "The three methods agree on the sign. They span 0.09 eV, or 12% of their mean size.", "parts_in_r²SCAN_eV": {"initial_state": 0.32, "screening": 0.45}, "alignment_and_images_included_in_r²SCAN_eV": 0.28, "reference_sites_in_r²SCAN": [{"is_this_atom's": true, "share": 0.33, "neighbours": "4 Ga at 1.87 to 2.08 Å", "Bader_charge_e": -1.31, "shift_from_the_mean_eV": 0.1}, {"share": 0.33, "neighbours": "3 Ga at 1.84 to 1.94 Å", "Bader_charge_e": -1.3, "shift_from_the_mean_eV": 0.12}, {"share": 0.33, "neighbours": "3 Ga at 1.84 to 1.94 Å", "Bader_charge_e": -1.3, "shift_from_the_mean_eV": -0.22}]}], "structure_in_r²SCAN": {"shape": "One Al lies on a 6-fold site of Ga, with 6 O at 1.87 to 2.00 Å. One Si lies on a 4-fold site of Ga, with 4 O at 1.65 to 1.66 Å. Those two atoms are 3.26 Å apart. The site of Ga that holds Al is of kind 2 of 2, which has 6 O at 1.94 to 2.07 Å in the perfect crystal. The site of Ga that holds Si is of kind 1 of 2, which has 4 O at 1.84 to 1.87 Å in the perfect crystal.", "largest_force_eV_per_Å": 0.03, "triplet_above_the_closed_shell_at_this_structure_and_k_point_eV": 3.61, "nearest_and_most_shifted_atoms": {"columns": "atom, x, y and z (Å from the defect's middle), Bader charge (e), and initial-state shift (eV; Al 2p, Ga 2p, O 1s and Si 2p) from its own site in the perfect crystal, or for one of the defect's own atoms from its reference", "rows": ["Al1 -1.598 0.001 0.313 +2.53 +0.37", "Si2 1.598 -0.001 -0.313 +3.20 -0.01", "O3 1.193 -0.002 -1.907 -1.50 +0.70", "O4 2.503 -1.356 -0.038 -1.48 +0.85", "O5 2.503 1.354 -0.036 -1.48 +0.85", "O6 0.346 0.001 0.780 -1.58 +0.32", "O7 -1.293 1.463 -0.816 -1.40 +0.07", "O8 -1.295 -1.460 -0.820 -1.40 +0.07", "O9 -3.455 0.001 0.015 -1.38 +0.12", "O10 -1.731 1.429 1.695 -1.38 +0.30", "O11 -1.730 -1.428 1.694 -1.38 +0.31", "Ga12 1.603 2.996 -0.290 +1.92 +0.53", "Ga13 1.604 -3.000 -0.296 +1.92 +0.54", "Ga14 -1.601 3.020 0.310 +1.99 +0.29", "Ga15 -1.599 -3.018 0.305 +1.99 +0.30", "Ga16 0.121 -1.554 2.421 +1.99 +0.43", "Ga17 4.540 -1.497 0.339 +2.00 +0.47", "Ga18 4.539 1.497 0.345 +2.00 +0.47", "O19 -0.173 0.003 3.521 -1.29 +0.45"]}, "references": {"Al_Ga(0)": "One Al lies on a 6-fold site of Ga, with 6 O at 1.88 to 2.00 Å. The site of Ga that holds Al is of kind 2 of 2, which has 6 O at 1.94 to 2.07 Å in the perfect crystal.", "Si_Ga(+1)": "One Si lies on a 4-fold site of Ga, with 4 O at 1.65 to 1.66 Å. The site of Ga that holds Si is of kind 1 of 2, which has 4 O at 1.84 to 1.87 Å in the perfect crystal."}, "primitive_cell_Å": ["0.0000 3.0398 0.0000", "-1.3888 0.0000 5.6410", "6.1283 -1.5199 0.0022"], "supercell_matrix": [[-2, -2, -1], [-4, 1, 0], [1, -1, -2]], "nearest_image_Å": 12.6}, "run_times": ["r²SCAN relaxation in VASP, with core levels and a triplet's single point, 3 runs (170 atoms): 1,493 to 2,228 s each on 16 vCPUs (AMD EPYC).", "r²SCAN relaxation of the perfect cell in VASP, with core levels (170 atoms): 1,010 s on 16 vCPUs (AMD EPYC).", "r²SCAN single point in VASP, and its Bader charges in critic2, 4 runs (170 atoms): 614 to 876 s each on 16 vCPUs (AMD EPYC).", "r²SCAN single points without a core hole and with each, in VASP, from a semilocal warm-up, 4 runs (170 atoms): 685 to 1,488 s each on 16 vCPUs (AMD EPYC).", "HSE06 single point without a core hole, in VASP, from a semilocal warm-up, 4 runs (170 atoms): 2,111 to 2,422 s each on 16 vCPUs (AMD EPYC, Intel Xeon).", "HSE06 single point with a core hole, in VASP, from a semilocal warm-up, 8 runs (170 atoms): 2,647 to 4,169 s each on 16 vCPUs (AMD EPYC, Intel Xeon).", "PBEsol single points without a core hole and with each, in VASP, from a semilocal warm-up, 4 runs (170 atoms): 481 to 988 s each on 16 vCPUs (AMD EPYC, Intel Xeon).", "PBEsol single point without a core hole, in VASP, from a semilocal warm-up (170 atoms): 371 s on 16 vCPUs (AMD EPYC)."]}